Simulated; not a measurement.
{"formula": "LaYC", "space_group": "C2/m", "property": "electric field gradients and quadrupole couplings", "method": {"name": "r²SCAN+rVV10", "program": "dft", "known_error": "In our tests on 74 crystals, none a known magnet or with a U, 83 quadrupole couplings lay typically 10% from the measured ones, but small ones can be far off, and in four salts with nearly degenerate d orbitals Fe's Mössbauer splittings were mostly 1.6 to 3 times too large."}, "notes": ["The gradients are for atoms at rest. Vzz is the tensor's principal value of largest size. A coupling is the size of eQVzz/h, for the isotope's tabulated quadrupole moment Q (Stone, IAEA, INDC(NDS)-0833, 2021)."], "caution": "Some of these results are doubtful; see the notes after them.", "structure": {"cell": {"a": 12.917, "b": 3.694, "c": 6.441, "beta": 99.01}, "sites": [["La", "4i", 0.1364, 0, 0.3762], ["Y", "4i", 0.3541, 0, 0.1121], ["C", "4i", 0.2464, 0, 0.7608]], "relaxed_in": "r²SCAN+rVV10", "starting_structure": "a calculated one from the Alexandria database"}, "values": {"sites": {"La": {"Vzz_1e21_V_per_m2": -10.4, "asymmetry": 0.72, "Vzz_axis": "at 59° to its shortest bond (to C)", "isotope": "139La", "quadrupole_coupling_size_MHz": 52.0, "highest_NQR_line_MHz": 10.5}, "Y": {"Vzz_1e21_V_per_m2": 2.84, "asymmetry": 0.74}, "C": {"Vzz_1e21_V_per_m2": 0.6, "asymmetry": 0.25}}}, "ground_state": {"method": "r²SCAN+rVV10", "program": "dft", "energy_above_hull_meV_per_atom": 39, "magnetic_order": "ferromagnetic", "kind_of_order_is_decided_in_this_method": false}, "notes_on_the_results": {"notes": ["The run for the nuclei lost most of the crystal's weak moments, so its values aren't those of the magnetic state.", "At Y and C, a coarser mesh of k-points may change the gradient by up to a quarter, or by 0.04 × 10²¹ V/m² where it is small.", "The remaining notes are on the crystal's structure and ground state.", "The magnetic order is undecided, since a rougher run with opposed spins, which are slight within the atomic spheres, ended near or below parallel spins and wasn't followed up. DFT often gives a metal weak moments that the real one lacks, so this one's may not be real."]}, "run_times": {"this_property": ["r²SCAN+rVV10 single point with electric field gradients, 2 runs (6 atoms, spin-polarised): 4.0 min (1,250 k-points) and 7.1 min (3,024 k-points) on 16 vCPUs (Intel Xeon)."]}}